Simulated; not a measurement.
{"formula": "La2NiZnC", "space_group": "P4/mmm", "property": "optical response and colour of a metal", "method": {"name": "r²SCAN", "program": "dft", "known_error": "In our tests on 21 metals, its reflectance near 633 nm missed the measured one by 4 percentage points in the median, but by 19 to 28 in copper, TiN and AuAl₂, and in an earlier test by 38 in VN."}, "notes": ["The spectrum is that of independent particles, without local fields or spin–orbit coupling. The free electrons' damping isn't calculated, but taken as 0.1 eV. The transitions between bands are smeared by 0.1 eV, and their lifetimes, which would smooth peaks and dips, are left out.", "A reflectance is a flat surface's at normal incidence, and the colour is that of its mirror reflection in daylight. They and ε are means over polarisations. The film is free-standing and has that mean ε, and the sunlight is AM1.5G. The sphere is far smaller than the wavelength, and a value for a range is a mean over photon energy. The dip is the lowest clear local minimum from 390 to 750 nm, and its place is only rough.", "r²SCAN misplaces the f levels of La, so the transitions from or to them are unreliable.", "The lowest plasmon is taken as the first energy at which ε₁ rises through zero with an ε₂ under 2, or under 5 if that zero is sharp. The strongest peak of energy loss can lie far higher."], "structure": {"cell": {"a": 5.396, "c": 3.631}, "sites": [["La", "2e", 0, 0.5, 0.5], ["Ni", "1a", 0, 0, 0], ["Zn", "1c", 0.5, 0.5, 0], ["C", "1b", 0, 0, 0.5]], "relaxed_in": "r²SCAN", "starting_structure": "a calculated one from the Alexandria database"}, "values": {"unscreened_plasma_energy_of_free_electrons_eV": 4.31, "least_unscreened_plasma_energy_over_polarisations_eV": 3.78, "polarisation_of_plasmon_and_onset": "along c", "lowest_plasmon_eV": 5.87, "interband_onset_eV": null, "reflectance_percent": {"450 nm": 52, "550 nm": 60, "633 nm": 56, "650 nm": 55}, "permittivity_at_633_nm": {"ε1": -3.5, "ε2": 15}, "dip_in_reflectance": {"wavelength_nm": 670, "reflectance_percent": 55}, "interband_ε2": {"0.5 eV": 56, "0.75 eV": 41, "1 eV": 31, "1.25 eV": 25, "1.5 eV": 20, "2 eV": 15, "3 eV": 7.1, "5 eV": 5.4}, "plasmonic_quality_−ε1/ε2_at_633_nm": 0.23, "colour_CIELAB": {"L*": 81, "a*": -5, "b*": 6, "C*": 8}, "sunlight_absorbed_by_an_opaque_piece_percent": 39, "daylight_through_a_10_nm_film_percent": 30, "width_of_hyperbolic_range_eV": 0.0, "absorption_of_a_small_sphere_in_water_um2_per_um3": {"400 to 700 nm": 24, "700 to 1350 nm": 6.8}, "mean_interband_ε2_from_800_to_2500_nm": 33}, "ground_state": {"method": "r²SCAN", "program": "dft", "energy_above_hull_meV_per_atom": 54, "magnetic_order": "none"}, "notes_on_the_results": {"notes": ["The free electrons' plasma energy is 4.31 eV (3.8 across c and 5.2 along c). The plasmon is given for light polarised along c, where the crystal conducts best. With the transitions between bands, the lowest plasmon lies at 5.87 eV, where that polarisation's ε₁ rises through zero and ε₂, with the free electrons' part, is 2.7. With such a loss a zero counts only if its width is under a fifth of its energy, and this one's width is 0.70 eV. By axis, the lowest plasmons are: none under 8 eV (a zero at 1.73 eV is too damped) across c and 5.87 eV along c.", "Up to 8 eV, the mean ε₂ of the transitions between bands has a local peak of 5.1 at 6.2 eV. For light polarised along c, the ε₂ of the transitions between bands is already over 1 at 0.3 eV, the lowest energy that is looked at, so no onset is given. A clear window, in which it stays under 1 just above the plasmon, is looked for only where the plasmon lies under 5 eV.", "At 633 nm, by axis, ε is 2.2 + 15i across c and −15 + 15i along c. Depending on the polarisation, it reflects 47% across c and 72% along c, a contrast of 25 points.", "The absorption of a small sphere of it in water has no strong, clear peak between 0.5 and 5 eV, but rises to 95 μm² per μm³ by 5 eV. The sphere's plasmon needs ε₁ near −3.5 and a small ε₂.", "From 3.65 eV to 4.58 eV, ε₁ is negative for one polarisation and positive for another, and that is the widest of several such stretches. But to count as hyperbolic it has to be larger in size than ε₂ in both, and no such range is 0.05 eV wide. Within that stretch it comes nearest at 4.28 eV, where ε is 1.1 + 6.9i across c and −2.5 + 6.1i along c."]}, "run_times": {"this_property": ["r²SCAN single point with independent-particle optics (5 atoms, 512 k-points, 89 bands, k·p interpolation between the k-points): 58 s on 4 vCPUs (AMD EPYC)."]}}